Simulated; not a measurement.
{"formula": "InAlSb2", "space_group": "P-4m2", "property": "electric field gradients and quadrupole couplings", "method": {"name": "r²SCAN+rVV10", "program": "dft", "known_error": "In our tests on 74 crystals, 83 quadrupole couplings of various elements lay typically 10% from the measured ones, and within 25% four times in five, though small ones can be far off."}, "notes": ["The gradients are for atoms at rest. Vzz is the tensor's principal value of largest size. A coupling is the size of eQVzz/h, for the isotope's tabulated quadrupole moment Q (Stone, IAEA, INDC(NDS)-0833, 2021).", "Spin–orbit coupling is left out, which can move the gradients at and beside In and Sb. In our tests it moved some heavy elements' by next to nothing, and Bi's in Bi₂Se₃ by over half.", "The remaining notes are on the crystal's structure and ground state.", "Without spin–orbit coupling, a narrow gap in r²SCAN+rVV10 of a compound of Sb, Te, Hg or Tl can be too wide as well as too narrow.", "With spin–orbit coupling a gap in r²SCAN+rVV10 is usually too narrow, so it needn't be nearer the real one than the gap without."], "values": {"sites": {"In": {"Vzz_1e21_V_per_m2": -1.79, "asymmetry": 0.0, "isotope": "115In", "quadrupole_coupling_size_MHz": 33.4, "highest_NQR_line_MHz": 5.57}, "Al": {"Vzz_1e21_V_per_m2": 0.42, "asymmetry": 0.0, "isotope": "27Al", "quadrupole_coupling_size_MHz": 1.49, "highest_NQR_line_MHz": 0.448}, "Sb": {"Vzz_1e21_V_per_m2": -2.88, "asymmetry": 0.67, "Vzz_axis": "at right angles to c", "isotope": "121Sb", "quadrupole_coupling_size_MHz": 37.8, "highest_NQR_line_MHz": 10.6}}}, "structure": {"cell": {"a": 4.476, "c": 6.34}, "sites": [["In", "1a", 0, 0, 0], ["Al", "1c", 0.5, 0.5, 0.5], ["Sb", "2g", 0, 0.5, 0.2669]], "relaxed_in": "r²SCAN+rVV10", "starting_structure": "a calculated one from the Materials Project"}, "ground_state": {"method": "r²SCAN+rVV10", "program": "dft", "energy_above_hull_meV_per_atom": 8, "magnetic_order": "none"}, "notes_on_the_results": {"notes": ["By Löwdin's projections, Sb's p orbital along the axis of Vzz holds 1.20 electrons, and the two across it 1.19 each on average. These counts move charge from anions to cations, so they compare only between sites with like neighbours, and to about 0.03 electron. In our tests an imbalance of under 0.2 electron followed the gradient poorly.", "The remaining notes are on the crystal's structure and ground state.", "The crystal lies 8 meV per atom above another structure of this formula, one from Alexandria in space group I-42d."]}, "run_times": {"this_property": ["r²SCAN+rVV10 single point with electric field gradients (4 atoms, 294 k-points): 5 s on 4 vCPUs (AMD EPYC).", "r²SCAN+rVV10 single point (4 atoms, 294 k-points): 5 s on 4 vCPUs (AMD EPYC).", "Together these used 40 vCPU-seconds."]}}